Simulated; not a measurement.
{"formula": "NaCu2UBr8", "space_group": "P-1", "property": "magnetic ground state among collinear orders", "method": {"name": "r²SCAN+U (U = 1 eV on uranium)", "program": "dft", "known_error": "On oxides and halides of Ce and uranium we have tested it on only two measured magnets, which are too few to give its error."}, "notes": ["The moments are spins alone, and a site's is that within a sphere whose radius is about 0.4 of its atom's shortest bond.", "A label such as Br1 counts that element's sites, in the structure's order.", "The values with spin–orbit coupling rest on a further run, with no atom moved and the spins started along c. All the others leave it out. A small change in an actinide's spin doesn't show that the coupling matters little.", "r²SCAN binds monovalent Cu in halides too weakly against divalent Cu and the metal, by 0.3 to 0.5 eV for each Cu atom in our tests against measurement. So it makes the real CuCl, CuBr and CuI unstable, and halides with less Cu too stable.", "The moments on uranium are the spins alone, without the orbital moment, which opposes the spin and is usually as large or larger. The real moments on uranium, and their order, may be quite different, or they may vanish."], "caution": "Some of these results are doubtful; see the notes after them.", "values": {"magnetic_order": "antiferromagnetic", "kind_of_order_is_decided_in_this_method": false, "net_moment_μB_per_formula_unit": 0.0, "site_moments_μB": {"Cu": [0.33, -0.33], "U": [1.94, -1.94], "Br1": [0.04, -0.04], "Br3": [0.04, -0.04], "Br4": [0.08, -0.08]}, "with_spin_orbit": {"sizes_of_spin_moments_μB": {"Cu": 0.32, "U": 1.81}}, "without_it_on_the_same_k_points": {"sizes_of_spin_moments_μB": {"Cu": 0.33, "U": 1.94}}}, "structure": {"cell": {"a": 6.856, "b": 7.066, "c": 8.417, "alpha": 69.6, "beta": 90.31, "gamma": 81.66}, "sites": [["Na", "1a", 0, 0, 0], ["Cu", "2i", 0.4667, 0.3782, 0.1487], ["U", "1b", 0, 0, 0.5], ["Br", "2i", 0.1249, 0.2317, 0.6687], ["Br", "2i", 0.1327, 0.2564, 0.1888], ["Br", "2i", 0.3687, 0.7448, 0.5698], ["Br", "2i", 0.3987, 0.7428, 0.0646]], "relaxed_in": "r²SCAN+U (U = 1 eV on uranium)", "starting_structure": "a calculated one from the Alexandria database"}, "ground_state": {"method": "r²SCAN+U", "program": "dft", "energy_above_hull_meV_per_atom": 30}, "notes_on_the_results": {"notes": ["By their coarse meshes of k-points, the list's energies can be several meV off.", "The magnetic order is undecided, since the lowest states are too close to rank with confidence. One of them has a net moment of 1.0 μB per formula unit, and the values are for another. Spins are parallel out to 6.86 Å, and opposed in all of the U–U pairs at 7.07 Å and in all at 8.42 Å. The spins form alternating (011) layers, 6.2 Å apart.", "This is the lowest state found from ten collinear starts. The list's distances and energies, per U, are from rougher runs with fewer k-points, on the structure relaxed from parallel spins. With the full k-points, and relaxed only where that promised a gain, this state lies 0.7 meV per U below the state whose large U spins are parallel. Relaxing this order promised next to no gain, so its structure is the one to which the parallel start relaxed. The gap depends on the order: in r²SCAN+U and on the same k-points, another state, with a net moment of 1.0 μB per formula unit, has a gap that is 0.06 eV narrower. The list leaves out further states, from +162 up.", "The electrons with a U may settle in several states, and this is the lowest that a search found in this cell.", "The crystal has moments on Cu, which has no U, and in our tests on such compounds the gap in r²SCAN+U was typically a third of HSE06's."]}}